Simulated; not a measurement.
{"fragment": "O", "formula": "O", "covered_by": "O*, 15 in the cell, or 8.9 a nm²", "face": "Ru(10-15)", "about": "Part of a network of reactions for the thermal atomic layer deposition of Ru on itself. The slab was cut from the crystal at rev-vdW-DF2's lattice (a = 2.711, c = 4.276 Å), and is 7.2 Å thick, with its lowest 50% of atoms held. It has narrow (0001) terraces, between steps of both close-packed sorts. In rev-vdW-DF2's tests of this slab with Cl, CO and an adatom, a finer k-mesh than the energies' moved an energy of adsorption by up to 0.01 eV (0.6%), a wider cell (where the site was the same) by 0.01 eV (0.6%), and more held layers by 0.13 eV (7.0%), where the percentages are of those energies' mean size.", "method": "Plane-wave PAW DFT in our DFT code. rev-vdW-DF2 made the structures and vibrations, from starts that learned potentials proposed, and r²SCAN+rVV10, optB88-vdW and RPBE are single points on those structures. optB88-vdW is close kin to rev-vdW-DF2, so their agreement shows little. RPBE has no dispersion, so it binds large fragments too weakly, to the slab and to each other. A star marks what is adsorbed. Energies are electronic, with no zero-point energy unless they say so. PET-MAD ran with D3 dispersion. The slab is Ru100, with its lowest 50 atoms held, in a cell of 1.69 nm² by 22.5 Å, with a dipole correction. Its k-mesh is 2×2 shifted for structures and 2×2 shifted for energies, which are extrapolated from a Gaussian smearing of 0.2 eV. Each energy had a search for lower electronic states. rev-vdW-DF2's also tested for a magnet, and the other methods have spin only where it found one. In a bond or a structure the slab's atoms are marked (s) and the layer's (l), and z is from the slab's highest atom under the layer alone. Atoms count as bonded within 1.22 times the sum of their covalent radii plus 0.1 Å, and hollows of different stacking aren't told apart. Wavenumbers are with the slab held still, so by the reduced mass the stretch of a bond to one of its atoms is too low, by up to about half where that atom is much the lighter. The layer is held still too, so the stretch of a heavy atom's bond to one of its light atoms can be several times too low. The layer's copies are spectators, and whatever the equation names is added to them. Every structure has that same count, which stay whole on the slab but are arranged anew, and its energy is taken against the layer alone, as its own search arranged it, which needn't be the lowest way. What is added can squeeze the spectators into the rest of a small cell, which can cost more than on a wide face at this coverage. Only a metal atom that is added, bare or in a complex, may bond to spectators, and not if one of its ligands is their like. Any other bond to one counts as another species, and so as another step. Whether such a layer would form, or last at a process's temperature, isn't tested here.", "the_layer_alone_in_rev-vdW-DF2": {"copies_by_their_bonds": {"O to 3 Ru": 12, "O to 2 Ru": 3}}, "known_errors": ["Against 9 binding energies of H, O and small molecules on Ru, Rh and Ir, derived from measurements, the mean absolute error was 0.33 eV (29% of the mean size) in rev-vdW-DF2, 0.49 (43%) in r²SCAN+rVV10, 0.33 (29%) in optB88-vdW and 0.29 (25%) in RPBE. In rev-vdW-DF2, all of them were too strong. RPBE's error is mostly that of NH₃ and two alkanes, which it binds too weakly or not at all. In rev-vdW-DF2, 7 differences between them of over 0.2 eV (0.61 on average) were 25% off, and 100% had the right sign. So rev-vdW-DF2 missed our pass mark (0.2 eV and 25%, with differences under 50% off and 85% right in sign). Trends between faces are barely tested. No measured case had a halogen, a precursor or a large ligand, or was on Mo or a compound.", "That check is of clean faces. Among spectators only two values were checked, water's binding among O on Ru and CO's barrier to burning among O on Rh (with 0.44 of a layer, against the measured 0.5), and the mean absolute error was 0.18 eV (20% of the mean size) in rev-vdW-DF2, 0.33 (37%) in r²SCAN+rVV10, 0.18 (21%) in optB88-vdW and 0.27 (30%) in RPBE. These are too few for a pass.", "A lower arrangement may exist. A fragment that is no step's reactant has seldom had such a start.", "Of 161 random states and tops on covered faces, a search twice as long from another seed found one lower by over 0.1 eV for 29 (18%), by 1.12 eV at most, and only a higher one for 25. It found one for 1 of the 2 that had none.", "In 14 random cases with no spin in the narrower cells, VASP's r²SCAN+rVV10 gave the saddles' heights over their two ends within 0.008 eV of this program's on average (1.0% of their mean size), and 0.04 eV at worst."], "search": "The learned potential PET-MAD relaxed 66 starts, and then 32 changes to the lowest. Some were set aside, as it bonded to a spectator (5 starts). Another learned potential relaxed the lowest again. DFT relaxed 4 of the proposed structures.", "reaction": "H2O(g) → O* + H2(g)", "its_energy_eV": {"covered": {"rev-vdW-DF2": 0.31, "r²SCAN+rVV10": 0.27, "optB88-vdW": 0.27, "RPBE": 0.83, "range": "0.56 eV, 133% of their mean size (0.04 eV without RPBE)", "signs": "agree"}, "clean": {"rev-vdW-DF2": -0.78, "r²SCAN+rVV10": -0.83, "optB88-vdW": -0.83, "RPBE": -0.46}}, "rise_from_the_clean_face_eV": {"rev-vdW-DF2": 1.09, "r²SCAN+rVV10": 1.1, "optB88-vdW": 1.09, "RPBE": 1.29, "range": "0.20 eV, 18% of their mean size (0.01 eV without RPBE)", "signs": "agree"}, "in_rev-vdW-DF2": {"bonded": "O to 3 Ru", "bonded_on_the_clean_face": "O to 2 Ru", "bonds_to_the_slab_Å": {"O1–Ru(s)": [1.97, 2.03, 2.05]}, "bader_charge_e": -0.82, "work_function_eV": {"the_layer_alone": 6.14, "with_it": 6.18}, "wavenumbers_cm-1": "386 397 478", "to_the_nearest_spectators_Å": ["O1–O(l) 2.88", "O1–O(l) 2.89", "O1–O(l) 2.94"], "structure_Å": "O1 0.00 0.00 -0.06; Ru(s) 1.06 0.44 -1.72; Ru(s) -1.62 0.56 -1.03; Ru(s) -0.32 -1.84 -0.89; O(l) 1.36 -2.53 -0.06; O(l) -1.50 -2.34 0.71; O(l) 0.03 2.92 0.32"}, "notes": ["Some of the clean face's values are from a cell of another width."], "run_times": ["a search for a fragment's layers with the learned potential PET-MAD (140 atoms): 4,876 s on 16 vCPUs (AMD EPYC).", "anneals by molecular dynamics, and relaxations with a learned potential, and not DFT (115 atoms): 141 s on one shared H100.", "relaxations with a learned potential, and not DFT, 2 runs (115 to 116 atoms): 2 s each on one shared H100.", "rev-vdW-DF2 relaxation of a slab in our DFT code, 9 runs (115 to 116 atoms): 151 to 821 s each on 16 vCPUs (AMD EPYC, Intel Xeon).", "rev-vdW-DF2 single point on a slab in our DFT code, with a search for lower electronic states, 6 runs (115 to 116 atoms): 91 to 1,432 s each on 16 vCPUs (AMD EPYC, Intel Xeon).", "a search for a fragment's poses with the learned potential PET-MAD (101 atoms): 71 s on 16 vCPUs (AMD EPYC).", "a search for a fragment's poses among spectators with the learned potential PET-MAD (116 atoms): 223 s on 16 vCPUs (AMD EPYC).", "r²SCAN+rVV10 single point on a slab in our DFT code, with a search for lower electronic states, 3 runs (115 to 116 atoms): 231 to 680 s each on 16 vCPUs (AMD EPYC, Intel Xeon).", "optB88-vdW single point on a slab in our DFT code, with a search for lower electronic states, 3 runs (115 to 116 atoms): 61 to 170 s each on 16 vCPUs (AMD EPYC, Intel Xeon).", "RPBE single point on a slab in our DFT code, with a search for lower electronic states, 3 runs (115 to 116 atoms): 39 to 76 s each on 16 vCPUs (AMD EPYC, Intel Xeon).", "rev-vdW-DF2 force constants of an adsorbate by finite differences in our DFT code (116 atoms): 181 s on 16 vCPUs (AMD EPYC)."]}